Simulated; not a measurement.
{"title": "On Ni(111) with an adatom, one Ni atom takes 2 Cl and then 1 NH₃", "sort": "ligands on a metal's adatom", "process": "A model of a step in thermal atomic layer etching. Materials and reagents are varied systematically, so this pair needn't be a known or workable etch.", "surface": "Ni(111) with an adatom. The reacting atom is the added Ni. It starts with 3 Ni as neighbours.", "notation": "Each energy is that of its equation's right side less the left, so it's negative where energy is released. What isn't in square brackets is a gas.", "series": [{"series": "On metals with an adatom, a metal atom takes 2 Cl and then 1 NH₃", "what_changes": "the surface", "here": "Ni(111) with an adatom"}, {"series": "On a face-centred cubic metal's (111) face with an adatom, a metal atom takes 2 Cl and then 1 NH₃", "what_changes": "the metal", "here": "Ni"}, {"series": "On Ni(111) with an adatom, one Ni atom takes 2 Cl and then 1 of a neutral base", "what_changes": "the ligand", "here": "NH₃"}, {"series": "On Ni(111) with an adatom, one Ni atom takes 2 Cl and then one NH₃ after another", "what_changes": "their number", "here": 1}], "method": {"slab": "The slab was cut from the crystal at r²SCAN+rVV10's lattice, with 3 atomic layers, of which the lowest is held at the bulk's places. One further atom sits where the crystal would go on. For this record DFT relaxed all but the 25 held atoms of the slab's 76 (Ni₇₆), in a periodic cell of 12.25 by 12.25 Å at 60° (1.30 nm²) that is 25 Å high.", "dft": "Plane-wave PAW DFT in our DFT code, with a cutoff of 570 eV (around which the plane waves fade out), a 3×3 mesh of k-points centred on Γ, Gaussian smearing of 0.1 eV and a dipole correction. Each gas is one molecule in a box, at the same cutoff. Structures were converged on r²SCAN+rVV10's own forces, to 0.03 eV/Å unless a doubt says otherwise, by our optimiser, in which a learned potential only chooses the next point. Each energy is then a single point with a search for lower electronic states, magnetic ones included. That search keeps the metal's magnetic order. VASP 6.6.1 repeated r²SCAN+rVV10's single points, with its own PAW datasets and a cutoff of 600 eV.", "search": "Each changed surface was searched with the potential PET-MAD-S 1.6, learned from r²SCAN without spin, with D3(BJ) added, in 144 relaxations from random starts, short hot dynamics and ligands placed anew. The lowest forms were then annealed and ranked again by a second learned potential, for further starts. Only forms in which every ligand is whole and bonded to the reacting atom, and no other metal atom has moved by over 1.6 Å, were counted. Each ligand also had to be no more than 0.3 Å further from the adatom than from the terrace. Molecules' shapes and spins were searched with the learned potential OrbMol-v2. DFT relaxed the lowest one or few of each, and its own lowest is given. A lower form may exist.", "crystal": "The bulk crystal is Ni in the space group Fm-3m, relaxed in r²SCAN+rVV10, with a 23×23×23 mesh of k-points."}, "known_errors": ["This sort of step hasn't been checked against measurements on surfaces.", "A search with twice the effort and another seed led DFT to a form of one of the changed surfaces over 0.1 eV lower in 11 of 46 repeated cases (by up to 1.33 eV). Those repeats were made without any deeper search. On halides, slabs with 1.5 to 2.1 times the atoms changed 12 cases' energies by 0.076 eV on average (2.1% of their mean size), and by at most 0.22. VASP, on the same structures and where it found the same total moments, changed 26 cases' energies by 0.035 eV on average (1.3% of their mean size), and by at most 0.18. A finer k-mesh changed 24 cases' energies by 0.007 eV on average (0.2% of their mean size), and by at most 0.08.", "Molecules and crystals passed our check of the changes between like cases, against measured or tabulated enthalpies, which include the vibrations that these energies lack. r²SCAN+rVV10's mean errors, with their shares of the enthalpies' mean size, were 0.17 eV (5%) for 19 sublimations of halides, 0.10 eV (9%) for 13 gaseous dimers and adducts, 0.31 eV (33%) for 9 gas reactions that each exchange two to four F for Cl (half of it from InF₃ alone) and 0.33 eV (35%) for 4 reactions that form gaseous acetylacetonates. In the first two groups its values mostly lie above the enthalpies. On r²SCAN+rVV10's structures the four shares were 4, 8, 50 and 52% in HSE06-D3(BJ); 11, 10, 39 and 46% in rev-vdW-DF2; 43, 42, 41 and 53% in RPBE; 4, 5, 35 and 24% in ωB97M-V.", "Energies are electronic ones, extrapolated to no smearing, with no zero-point, thermal or entropy terms and no spin–orbit coupling. They hold for this slab and coverage, and the slab's size wasn't varied for this case.", "These are differences between minima. No barrier was calculated, nor any decomposition of the ligands, and each gas is the one written molecule, though some would condense or form larger ones."], "values": [{"quantity": "energy to take up the last ligand", "definition": "[the surface with 2 Cl on its Ni atom] + NH₃ → [the surface with 2 Cl and 1 NH₃ on its Ni atom]", "eV": {"r²SCAN+rVV10": -1.12, "rev-vdW-DF2": -0.93, "RPBE": -0.44, "r²SCAN+rVV10 in VASP": null}}, {"quantity": "energy for the atom to leave with its ligands", "definition": "[the surface with 2 Cl and 1 NH₃ on its Ni atom] → [the surface without its Ni atom] + NiCl₂(NH₃)", "eV": {"r²SCAN+rVV10": 3.14, "rev-vdW-DF2": 3.07, "RPBE": 1.54, "r²SCAN+rVV10 in VASP": null}, "agreement": "The 2 methods with dispersion agree on the sign, and span 0.07 eV, or 2% of r²SCAN+rVV10's value. RPBE, without dispersion, has the same sign as r²SCAN+rVV10."}, {"quantity": "energy of the whole removal from this site", "definition": "[the starting surface] + 2 HCl + NH₃ → [the surface without its Ni atom] + NiCl₂(NH₃) + H₂", "eV": {"r²SCAN+rVV10": -1.53, "rev-vdW-DF2": -0.76, "RPBE": -0.92, "r²SCAN+rVV10 in VASP": null}, "agreement": "The 2 methods with dispersion agree on the sign, and span 0.77 eV, or 50% of r²SCAN+rVV10's value. RPBE, without dispersion, has the same sign as r²SCAN+rVV10."}, {"quantity": "energy of the whole removal from the bulk crystal", "definition": "[one Ni atom's share of the bulk crystal] + 2 HCl + NH₃ → NiCl₂(NH₃) + H₂", "eV": {"r²SCAN+rVV10": -0.23, "rev-vdW-DF2": 0.38, "RPBE": 0.08}, "agreement": "The 2 methods with dispersion disagree on the sign, and span 0.61 eV, at least twice the size of r²SCAN+rVV10's value. RPBE, without dispersion, has the opposite sign to r²SCAN+rVV10."}], "notes": ["In the search for the surface with 2 Cl and 1 NH₃ on its Ni atom, the learned potential met a form 0.28 eV below its own lowest, in which a ligand was no longer bonded to the reacting atom, and which DFT didn't calculate. That form was passed over, so the state may be metastable.", "VASP gave no energy for the starting surface, the surface with 2 Cl on its Ni atom, the surface with 2 Cl and 1 NH₃ on its Ni atom and the surface without its Ni atom. Its self-consistent calculation didn't converge in its time."], "states": {"about": "All of these are r²SCAN+rVV10's, unless a key names another method. An atom's number is its place in the cell, and a bonded neighbour is any atom within about 1.3 times the sum of the covalent radii. Atoms' moments are Hirshfeld's. Where a molecule has no bound empty level, its LUMO is a state of its box. A d band's centre is taken from 10 eV below the Fermi level to 5 eV above. The dipole is the whole cell's, and is positive where its positive end is on top. Numbers differ from state to state. Positions are those of the reacting atom, its ligands and their bonded neighbours, or of the atoms around a vacancy, with the vacuum along +z.", "each": [{"state": "the starting surface", "formula": "Ni₇₆", "bonded_neighbours_Å": {"Ni76": "Ni68 2.29, Ni63 2.29, Ni64 2.29"}, "bonds_that_tie_it_to_the_surface_Å": {"Ni76": [2.29, 2.29, 2.29]}, "bader_charges_e": {"Ni76": 0.11}, "moments_muB": {"cell": 57.76, "Ni76": 0.97}, "work_function_eV": 4.6, "d_band_centres_from_the_fermi_level_eV": {"Ni76": -1.44}, "cell's_moment_by_method_muB": {"r²SCAN+rVV10": 57.8, "rev-vdW-DF2": 52.6, "RPBE": 52.8}, "dipole_e_Å": 0.22, "positions_Å": "Ni63 7.34 4.24 9.96; Ni64 9.81 4.24 9.96; Ni68 8.58 6.38 9.96; Ni76 8.57 4.95 11.76"}, {"state": "the surface with 2 Cl on its Ni atom", "formula": "Ni₇₆Cl₂", "other_starts_relaxed_by_dft_lie_higher_by_eV": [0.0, 0.0, 0.0, 0.0], "bonded_neighbours_Å": {"Ni76": "Cl77 2.15, Cl78 2.15, Ni63 2.35, Ni68 2.36"}, "bonds_that_tie_it_to_the_surface_Å": {"Ni76": [2.35, 2.36]}, "ligands'_bonds_to_metal_atoms_Å": ["Cl: Cl77–Ni67 2.27, Cl77–Ni76 2.15", "Cl: Cl78–Ni64 2.28, Cl78–Ni76 2.15"], "rise_from_its_starting_place_Å": 0.17, "bader_charges_e": {"Ni76": 0.49, "Cl77": -0.54, "Cl78": -0.54, "sum over the ligands": -1.08}, "moments_muB": {"cell": 57.44, "Ni76": 0.7, "Cl77": 0.03, "Cl78": 0.03}, "work_function_eV": 5.01, "d_band_centres_from_the_fermi_level_eV": {"Ni76": -1.54}, "dipole_e_Å": -0.07}, {"state": "the surface with 2 Cl and 1 NH₃ on its Ni atom", "formula": "Ni₇₆NH₃Cl₂", "other_starts_relaxed_by_dft_lie_higher_by_eV": [0.0, 0.12], "bonded_neighbours_Å": {"Ni76": "N79 2.03, Cl78 2.25, Cl77 2.37, Ni64 2.36, Ni69 2.40, Ni65 2.65"}, "bonds_that_tie_it_to_the_surface_Å": {"Ni76": [2.36, 2.4, 2.65]}, "ligands'_bonds_to_metal_atoms_Å": ["Cl: Cl77–Ni65 2.36, Cl77–Ni70 2.35, Cl77–Ni76 2.37", "Cl: Cl78–Ni68 2.27, Cl78–Ni76 2.25", "NH₃: N79–Ni76 2.03"], "rise_from_its_starting_place_Å": 0.15, "bader_charges_e": {"Ni76": 0.62, "Cl77": -0.57, "Cl78": -0.57, "N79": -1.08, "sum over the ligands": -1.02}, "moments_muB": {"cell": 57.55, "Ni76": 0.99, "Cl77": 0.07, "Cl78": 0.06, "N79": 0.03}, "work_function_eV": 4.17, "d_band_centres_from_the_fermi_level_eV": {"Ni76": -1.8}, "cell's_moment_by_method_muB": {"r²SCAN+rVV10": 57.6, "rev-vdW-DF2": 52.6, "RPBE": 52.8}, "dipole_e_Å": 0.53, "positions_Å": "Ni64 9.79 4.21 9.93; Ni65 12.23 4.23 10.02; Ni68 8.57 6.36 10.09; Ni69 11.01 6.39 9.89; Ni70 13.48 6.37 10.03; Ni76 10.64 5.17 11.91; Cl77 13.01 5.21 12.02; Cl78 8.74 6.29 12.36; N79 10.38 3.66 13.25; H80 11.12 2.97 13.19; H81 9.51 3.20 13.03; H82 10.33 3.97 14.22"}, {"state": "NH₃", "formula": "NH₃", "bader_charges_e": {"N1": -1.05}}, {"state": "the surface without its Ni atom", "formula": "Ni₇₅", "moments_muB": {"cell": 57.36}, "work_function_eV": 4.89, "dipole_e_Å": 0.0}, {"state": "NiCl₂(NH₃)", "formula": "NiNH₃Cl₂", "other_starts_relaxed_by_dft_lie_higher_by_eV": [0.26], "bonded_neighbours_Å": {"Ni1": "N4 2.01, Cl3 2.11, Cl2 2.11"}, "bader_charges_e": {"Ni1": 1.04, "Cl2": -0.6, "Cl3": -0.6, "N4": -1.07}, "moments_muB": {"molecule": 2.0, "Ni1": 1.6, "Cl2": 0.16, "Cl3": 0.16}, "homo_lumo_gap_eV": {"r²SCAN+rVV10": 1.68}, "positions_Å": "Ni1 7.30 7.96 7.98; Cl2 7.39 9.78 9.03; Cl3 6.62 6.55 6.56; N4 8.79 6.93 8.86; H5 9.35 7.54 9.45; H6 9.39 6.49 8.17; H7 8.41 6.18 9.44"}, {"state": "HCl", "formula": "HCl", "bonded_neighbours_Å": {"H1": "Cl2 1.28"}, "bader_charges_e": {"H1": 0.29, "Cl2": -0.29}}, {"state": "H₂", "formula": "H₂", "bonded_neighbours_Å": {"H1": "H2 0.74"}, "bader_charges_e": {"H1": 0.0, "H2": 0.0}}]}, "run_times": ["r²SCAN+rVV10 relaxation in our DFT code, with the learned potential PET-MAD choosing the steps, 10 runs (75 to 82 atoms): 393 to 2,094 s each on 32 vCPUs (AMD EPYC, Intel Xeon).", "r²SCAN+rVV10 single point in our DFT code, with a search for lower electronic states, 10 runs (75 to 82 atoms): 410 to 1,125 s each on 32 vCPUs (AMD EPYC, Intel Xeon).", "rev-vdW-DF2 single point in our DFT code, with a search for lower electronic states, 4 runs (75 to 82 atoms): 137 to 259 s each on 32 vCPUs (AMD EPYC).", "RPBE single point in our DFT code, with a search for lower electronic states, 4 runs (75 to 82 atoms): 139 to 243 s each on 32 vCPUs (AMD EPYC, Intel Xeon).", "search for low forms with the learned potential PET-MAD and D3(BJ), 4 runs (75 to 82 atoms): 993 to 1,304 s each on 16 vCPUs (AMD EPYC).", "anneals by molecular dynamics, and relaxations with a learned potential, and not DFT, 3 runs (75 to 82 atoms): 42 to 129 s each on one shared H100.", "search for a molecule's low forms with the learned potential OrbMol-v2, 4 runs (2 to 7 atoms): 9 to 17 s each on 8 vCPUs (AMD EPYC).", "r²SCAN+rVV10 relaxation of a molecule in our DFT code, with the learned potential OrbMol-v2 choosing the steps, 5 runs (2 to 7 atoms): 10 to 122 s each on 16 vCPUs (AMD EPYC).", "r²SCAN+rVV10 single point of a molecule in our DFT code, with a search for lower electronic states, 5 runs (2 to 7 atoms): 36 to 270 s each on 8 vCPUs (AMD EPYC).", "rev-vdW-DF2 single point of a molecule in our DFT code, with a search for lower electronic states, 4 runs (2 to 7 atoms): 16 to 78 s each on 8 vCPUs (AMD EPYC).", "RPBE single point of a molecule in our DFT code, with a search for lower electronic states, 4 runs (2 to 7 atoms): 8 to 44 s each on 8 vCPUs (AMD EPYC).", "r²SCAN+rVV10 single point of the bulk crystal in our DFT code, with a search for lower electronic states (1 atoms): 4 s on 16 vCPUs (AMD EPYC).", "rev-vdW-DF2 single point of the bulk crystal in our DFT code, with a search for lower electronic states (1 atoms): 5 s on 16 vCPUs (AMD EPYC).", "RPBE single point of the bulk crystal in our DFT code, with a search for lower electronic states (1 atoms): 5 s on 16 vCPUs (AMD EPYC)."]}